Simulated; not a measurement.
{"formula": "CsRb2UF8", "space_group": "I-4m2", "property": "magnetic ground state among collinear orders", "method": {"name": "r²SCAN+U (U = 1 eV on uranium)", "program": "dft", "known_error": "On oxides and halides of Ce and uranium we have tested it on only two measured magnets, which are too few to give its error."}, "notes": ["The moments are spins alone, and a site's is that within a sphere whose radius is about 0.4 of its atom's shortest bond.", "The values with spin–orbit coupling rest on a further run, with no atom moved and the spins started along c. All the others leave it out. A small change in an actinide's spin doesn't show that the coupling matters little.", "The moments on uranium are the spins alone, without the orbital moment, which opposes the spin and is usually as large or larger. The real moments on uranium, and their order, may be quite different, or they may vanish.", "In our tests on UO₂, CeO₂ and CeF₃, the gap in r²SCAN+U was about 1 to 3 eV too narrow (against the measured gaps in Chen and Kaltsoyannis, J. Phys. Chem. C 126, 11426, 2022; Lukens et al., Chemical Science, 2023; and Itoh et al., Journal of Luminescence, 2009).", "With spin–orbit coupling a gap in r²SCAN+U is usually too narrow, so it needn't be nearer the real one than the gap without."], "caution": "Some of these results are doubtful; see the notes after them.", "structure": {"cell": {"a": 6.201, "c": 12.645}, "sites": [["Cs", "2a", 0, 0, 0], ["Rb", "2b", 0, 0, 0.5], ["Rb", "2c", 0, 0.5, 0.25], ["U", "2d", 0, 0.5, 0.75], ["F", "16j", 0.2025, 0.2921, 0.6493]], "relaxed_in": "r²SCAN+U (U = 1 eV on uranium)", "starting_structure": "a calculated one from the Alexandria database"}, "values": {"magnetic_order": "ferromagnetic", "kind_of_order_is_decided_in_this_method": false, "net_moment_μB_per_formula_unit": 1.0, "magnetisation_T": 0.048, "site_moments_μB": {"U": 0.87}, "with_spin_orbit": {"sizes_of_spin_moments_μB": {"U": 0.8}, "net_spin_moment_μB_per_formula_unit": 0.93}, "without_it_on_the_same_k_points": {"sizes_of_spin_moments_μB": {"U": 0.87}, "net_spin_moment_μB_per_formula_unit": 1.0}, "list_of_orders": [{"order": "spins opposed in all of the U–U pairs at 6.20 Å and half at 7.69 Å", "energy_meV_per_magnetic_atom": -0.1}, {"order": "spins opposed in none of the U–U pairs at 6.20 Å and all at 7.69 Å", "energy_meV_per_magnetic_atom": -0.1}, {"order": "parallel spins", "energy_meV_per_magnetic_atom": 0}, {"order": "spins opposed in half of the U–U pairs at 6.20 Å and half at 7.69 Å", "energy_meV_per_magnetic_atom": 0.0}]}, "ground_state": {"method": "r²SCAN+U", "program": "dft", "energy_above_hull_meV_per_atom": 11}, "notes_on_the_results": {"notes": ["By their coarse meshes of k-points, the list's energies can be several meV off.", "The lowest orders that were compared lie within 1 meV per magnetic atom of each other, so in this method the crystal would order only below about 10 K, if at all, unless other pairs of spins couple more strongly.", "The magnetic order is undecided, since the lowest states are too close to rank with confidence. One of them has opposed spins and no net moment, and the values are for another.", "This is the lowest state found from five collinear starts. The list's distances and energies, per U, are from rougher runs with fewer k-points, on the structure relaxed from parallel spins. With the full k-points, and relaxed only where that promised a gain, the best other state lies within 0.1 meV per U of it. The list leaves out the state without moments, which lies at +870.", "The electrons with a U may settle in several states, and this is the lowest that a search found in this cell. The orbitals with a U have less symmetry than the starting structure, and the atoms were free to follow. A run that starts from free atoms' orbitals, with high parallel spins, ends instead in a metal. That lies 35 meV per atom above the lowest state that a search of the orbitals finds, with both on a starting guess that a learned potential had relaxed and DFT hadn't."]}}